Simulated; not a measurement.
{"formula": "VMnFeCo", "space_group": "F-43m", "property": "orbital make-up of the electronic states", "method": {"name": "r²SCAN, with Löwdin's projections of the states", "program": "our DFT code", "known_error": "In our tests on 61 crystals, our DFT code and VASP agreed within 0.05 eV on a centre and 1 point on a share nine times in ten, but another choice of orbitals often changes a share by 10 to 60% of itself, and typically moves a centre by 0.1 eV, or by 0.3 for an early metal's d and 0.7 for a metal's p."}, "notes": ["Our DFT code projects the states on free atoms' orbitals, made orthogonal by Löwdin's method, and our own script averages over energy, so counts and shares are approximate.", "A shell's centre is the mean energy of the middle 80% of its filled states, over all its element's atoms, and its marks are the means around their 10% and 90% points. Its count includes its share of the bonds, so a formally empty shell has one too.", "Energies are from the Fermi level, and states are counted down to −12 eV, or −17 for V 3d. A shell may have gaps between its marks, so its centre is a mean and needn't be a level. Weight in a distant band can pull a mark far out, and the centre too.", "Densities of states are of both spins, and are converged to about 5%, except beside narrow peaks and in dips. Those at the Fermi level are averaged over about 0.1 eV, so beside a steep edge they take in its tail.", "The rest of the states lies in shells that aren't named, such as most elements' outer s, or in no orbital, as between the atoms. Most metals' empty p shells aren't projected on, so their neighbours' counts and shares take in part of that weight.", "The remaining notes are on the crystal's structure and ground state.", "r²SCAN puts the magnetic metals Cr, Fe and Co too low in energy beside many of their compounds, so one that has been made can seem unstable, most of all where that element is among its competing phases.", "r²SCAN can give a metal moments that are too large, or that the real one lacks, and can choose the wrong order."], "structure": {"cell": {"a": 5.822}, "sites": [["V", "4a", 0, 0, 0], ["Mn", "4c", 0.25, 0.25, 0.25], ["Fe", "4d", 0.75, 0.75, 0.75], ["Co", "4b", 0.5, 0.5, 0.5]], "relaxed_in": "r²SCAN", "starting_structure": "a calculated one from the Alexandria database"}, "values": {"filled_shells": {"V 3d": {"electrons_per_atom": 3.9, "centre_eV": -2.29, "lower_mark_eV": -4.3, "upper_mark_eV": -0.8}, "Mn 3d": {"electrons_per_atom": 5.8, "centre_eV": -2.52, "lower_mark_eV": -4.4, "upper_mark_eV": -1.2}, "Fe 3d": {"electrons_per_atom": 6.7, "centre_eV": -3.24, "lower_mark_eV": -4.8, "upper_mark_eV": -1.5}, "Co 3d": {"electrons_per_atom": 7.8, "centre_eV": -2.38, "lower_mark_eV": -4.3, "upper_mark_eV": -1.0}}, "states_at_the_fermi_level_per_eV_per_atom": 0.3, "mean_states_per_eV_per_atom_in_ranges_from_the_fermi_level": {"−1.5 to 0 eV": 1.0, "−0.3 to 0 eV": 0.27, "0 to 0.3 eV": 0.34, "0 to 1.5 eV": 0.93}, "shares_at_the_fermi_level_percent": {"V 3d": 24, "Mn 3d": 16, "Co 3d": 12, "Fe 3d": 10, "the rest": 38}, "states_at_the_fermi_level_per_eV_per_atom_of_its_element": {"V 3d": 0.29, "Mn 3d": 0.2, "Fe 3d": 0.12, "Co 3d": 0.15}}, "ground_state": {"method": "r²SCAN", "program": "our DFT code", "energy_above_hull_meV_per_atom": 19, "magnetic_order": "ferrimagnetic"}, "notes_on_the_results": {"notes": ["Within 1.5 eV of the Fermi level the density of states, per eV and atom and averaged over about 0.1 eV, is highest (2.72) at the lower end of that range. Within 1.5 eV of the Fermi level it is lowest (0.26) at −0.20 eV."]}, "run_times": {"this_property": ["Our DFT code, r²SCAN single point with density of states (4 atoms, 11×11×11 k-mesh, 20×20×20 k-mesh for the density of states, spin-polarised): 85 s on 4 vCPUs (Intel Xeon)."]}}